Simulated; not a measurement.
{"formula": "MnH2S2", "space_group": "C2/m", "property": "effective masses", "method": {"name": "r²SCAN+rVV10 without spin–orbit coupling or phonons, as the bare bands' conductivity masses, averaged over each edge's carriers at 300 K", "program": "The DFT code and BoltzTraP2 26.3.1", "known_error": "We have no test on magnets, whose masses depend strongly on the functional."}, "notes": ["The layers lie in the ab plane.", "A carrier's mass is the harmonic mean over directions.", "The distance to the next band is the least at one k-point, among the states within 0.1 eV of the edge.", "The moments are held in their order, which a real crystal may have lost at 300 K. Another order, even of nearly the same energy, can halve or double a heavy mass.", "Values are capped at 50 mₑ. A heavier mass is only rough, and the interpolation's noise can make it far too light.", "The magnetic cell is 4 times as large as the crystal's primitive cell. That folds the bands, so the next band can be the same one, brought from another wavevector.", "The remaining notes are on the crystal's structure and ground state.", "A non-collinear magnetic order, of which none was calculated, may be lower.", "Without a U, the gap in r²SCAN+rVV10 of a compound with moments on an open d shell can be several times too narrow.", "r²SCAN+rVV10 can choose the wrong magnetic order, or give one to a crystal that really has none."], "caution": "Some of these results are doubtful; see the notes after them.", "values": {"electron_mass_mₑ": 1.2, "electron_masses_by_direction_mₑ": {"along b": 0.41, "along a": 16, "along c": "over 50"}, "electron_mass_within_layers_mₑ": 0.8, "electron_density_of_states_mass_mₑ": 5.0, "effective_density_of_conduction_states_at_300_K_per_cm3": 2.8e+20, "distance_to_the_next_conduction_band_of_its_spin_eV": 0.07, "hole_mass_mₑ": 0.59, "hole_masses_by_direction_mₑ": {"along a": 0.3, "along b": 0.58, "along c": "over 50"}, "hole_mass_within_layers_mₑ": 0.4, "hole_density_of_states_mass_mₑ": 1.7, "effective_density_of_valence_states_at_300_K_per_cm3": 5.6e+19, "distance_to_the_next_valence_band_of_its_spin_eV": 0.02}, "structure": {"cell": {"a": 5.735, "b": 3.338, "c": 8.382, "beta": 90.98}, "sites": [["Mn", "2a", 0, 0, 0], ["H", "4i", 0.0511, 0, 0.5281], ["S", "4i", 0.3306, 0, 0.8419]], "relaxed_in": "r²SCAN+rVV10", "starting_structure": "a calculated one from the Alexandria database"}, "ground_state": {"method": "r²SCAN+rVV10", "program": "dft", "energy_above_hull_meV_per_atom": 79, "magnetic_order": "antiferromagnetic"}, "notes_on_the_results": {"notes": ["Electrons: 0.41 mₑ along b, 16.2 along a and 650 along c, with a harmonic mean of 1.20. Within the layers the mass runs from 0.41 mₑ along b to 16.3 along a, with a harmonic mean of 0.80. Their density-of-states mass, with all bands and valleys, is 5.05 mₑ. At the edge's own wavevector, the next band of its spin lies 0.17 eV higher. Among the states within 0.1 eV of the edge, that vertical distance falls to about 0.07 eV.", "Holes: 0.30 mₑ along a, 0.58 along b and over 8100 along c, with a harmonic mean of 0.59. Within the layers the mass runs from 0.30 mₑ along a to 0.58 along b, with a harmonic mean of 0.40. Their density-of-states mass, with all bands and valleys, is 1.71 mₑ. At the edge's own wavevector, the next band of its spin lies 0.07 eV lower. Among the states within 0.1 eV of the edge, that vertical distance falls to about 0.02 eV.", "HSE06 puts a band edge in another valley, so the masses may differ from these.", "The real crystal may be a metal, without these band edges.", "The remaining notes are on the crystal's structure and ground state.", "In its magnetic order, a distortion shifts atoms by up to 0.03 Å, which is averaged out in the structure that is given."]}, "run_times": {"this_property": ["r²SCAN+rVV10 single point with band energies, 7 runs (20 atoms, 144 k-points, spin-polarised): from 14 s (bands at 1 k-point) to 79 s (bands at 256 k-points) on 16 vCPUs, summing to 5.1 min.", "BoltzTraP2, band interpolation and Boltzmann transport (20 atoms, 12 bands, 819 irreducible k-points): 28 s on 4 vCPUs (Intel Xeon).", "Together these used 84 vCPU-minutes."]}}